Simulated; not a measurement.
{"formula": "ZrSeS", "space_group": "P3m1", "property": "an insulator's quasiparticle gap, as photoemission measures it", "method": {"name": "G₀W₀, starting from the crystal as relaxed in r²SCAN+rVV10", "program": "dft", "settings": {"start": "r²SCAN"}, "as_run": ["G₀W₀ from r²SCAN, by the DFT code, on the structure that r²SCAN+rVV10 relaxed in the DFT code, with the screening's full dependence on frequency and without spin–orbit coupling or phonons."], "by_quantity": ["band gap, least direct gap: G₀W₀ from r²SCAN"], "in_general": "One step of many-body perturbation theory corrects a starting functional's band edges for screened exchange and correlation. Excitons, phonons and spin–orbit coupling, which usually lower absorption edges, are left out. Started from r²SCAN it averaged 0.1 eV above 24 simple solids' measured gaps, and started from HSE06 0.3, scattering by 0.2. From r²SCAN, shallow filled d levels left gaps too narrow, by 1.4 eV in CuCl and 0.5 in ZnO, probably partly because our basis is incomplete. The DFT code calculates the quasiparticle levels. Our own scripts extrapolate them in plane waves and k-points, interpolate the corrections onto the crystal's denser bands, and for heavy atoms may estimate spin–orbit coupling from its effect in r²SCAN.", "caveats": ["Real crystals have S and Se mixed at random. This is an ordered model, with S on one side of each layer and Se on the other."]}, "notes": ["G₀W₀ from r²SCAN, by the DFT code, on the structure that r²SCAN+rVV10 relaxed in the DFT code, with the screening's full dependence on frequency and without spin–orbit coupling or phonons."], "structure": {"cell": {"a": 3.731, "c": 6.029}, "sites": [["Zr", "1a", 0, 0, 0], ["Se", "1b", "1/3", "2/3", 0.2686], ["S", "1c", "2/3", "1/3", 0.7697]], "relaxed_in": "r²SCAN+rVV10", "starting_structure": "a calculated one from the Materials Project"}, "values": {"band_gap_by_G₀W₀_from_r²SCAN_in_eV": 1.57, "least_direct_gap_by_G₀W₀_from_r²SCAN_in_eV": 2.26, "excess_of_the_least_direct_gap_over_the_band_gap_by_G₀W₀_from_r²SCAN_in_eV": 0.69}, "notes_on_the_results": {"notes": ["Band gap by G₀W₀: 1.57 eV, indirect, from Γ to L. The least direct gap is 2.26 eV, at Γ.", "In r²SCAN without rVV10, G₀W₀'s two edge states lie 0.93 eV apart. With bare exact exchange in place of r²SCAN's exchange and correlation they would lie 7.1 eV apart, so screening takes back 5.5 eV. The quasiparticles' weights Z are 0.76 at the top and 0.75 at the bottom.", "Convergence: 240 k-points, with the screening and the empty bands cut off at 100 eV, give an unconverged 1.43 eV. Extrapolating the mesh, from 144 and 240 points, changes that by +0.03 eV. Extrapolating the basis, by runs with harder PAW files and cutoffs of up to 400 eV on a coarser mesh, and by a remainder that is fitted to higher cutoffs in small cells, changes it by +0.11 eV. The numerical error is about ±0.07 eV, mostly from the basis.", "Spin–orbit coupling narrows r²SCAN's gap by 0.11 eV, and with its effect on each edge G₀W₀ would give about 1.46 eV."], "on_the_method": {"caveats": ["The numerical error is about ±0.07 eV, mostly from the basis."], "uncertainty_of_the_calculation": {"band gap": "0.07 eV"}}}, "run_times": {"this_calculation": ["G₀W₀@r²SCAN quasiparticle energies with their ground state, 6 runs (3 atoms): from 6 s (9 k-points, 182 bands, 100 eV screening cutoff) to 41 s (9 k-points, 1,337 bands, 400 eV screening cutoff) on 4 vCPUs (Intel Xeon), summing to 2.2 min.", "r²SCAN+rVV10 single point with band energies (3 atoms, 375 k-points, bands at 48 k-points): 5 s on 4 vCPUs (Intel Xeon 6975P-C).", "r²SCAN single point, 2 runs (3 atoms): 6 s (144 k-points) and 7 s (600 k-points) on 4 vCPUs (AMD EPYC).", "r²SCAN single point with band energies, 3 runs (3 atoms, 375 k-points): from 5 s (bands at 26 k-points) to 8 s (bands at 207 k-points) on 4 vCPUs (AMD EPYC), summing to 18 s.", "r²SCAN+SOC single point with band energies (3 atoms, 243 k-points, with a search for the band edges over many further k-points): 19 s on 4 vCPUs (AMD EPYC).", "Together these used 13 vCPU-minutes."]}}